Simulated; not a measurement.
{"title": "Diffusion of Ge through ZrN, by N vacancies", "series": ["Ge in conducting nitrides, on a non-metal's site", "Guests in ZrN, on the N site"], "method": "Plane-wave PAW DFT in our DFT code, in a neutral periodic cell of the ideal crystal, of fixed size, at 0 K, with no zero-point energy or spin–orbit coupling. The learned potential PET-OMat-S 1.0 proposed starting structures, and gives none of the values. r²SCAN relaxed them with quicker settings: a 2×2×2 k-mesh, a smearing of 0.2 eV, coarser grids, larger cores for a host's late metals, and plane waves that fade out around 390 eV. r²SCAN's energies are single points at those structures, on a 6×6×6 mesh (interpolated from a coarser one) with that cutoff at 510 eV and a search for lower electronic and magnetic states, and are extrapolated from a smearing of 0.1 eV to none. PBEsol, RPBE and optB86b-vdW gave single points on the coarse mesh, with spin only where r²SCAN has moments and with those structures stretched to each one's own lattice, and take r²SCAN's correction for the mesh.", "search": "The potential found 4 forms and tried 45 paths between them. r²SCAN then made 5 relaxations, screened the saddles that could matter by single points, and made 2 climbing-image elastic bands, from bent starts. No saddle's vibrations were calculated. The search allows one vacancy, within 5.9 Å of the guest, and at most one host atom on a wrong site, so it leaves out clusters of vacancies. This is diffusion through the perfect lattice, while in a real film grain boundaries are often much faster.", "definitions": "The migration barrier is the highest saddle of the lowest path found on which the guest can travel without end, over the defect's lowest form. The pair has to travel as a whole, so the vacancy must also get round the guest, or leave it and come back. A binding energy is positive where the two attract. The activation energies are the highest saddle over the lone guest on its site, with and without the cost of making the vacancy, and hold at low temperature while few guests are paired. But where a vacancy costs less than the binding energy, most guests on these sites are paired in equilibrium, so the one with equilibrium vacancies counts from the pair, and equals the migration barrier. Clusters aren't allowed for. A guest that prefers another sort of site has to pay that difference too. A removed host atom goes to a reservoir at either of two limits. Each is where the host meets that pure element (hexagonal close-packed Zr; N₂ gas) or, if that comes first, where the other element's vacancies cost nothing. Each method has its own limits, which are named as in r²SCAN. These are outer bounds, which ignore antisites, the host's other compounds and any that the guest would form. A relaxation volume is by how much the defect would swell a free crystal, and directions are on the conventional cell's three axes.", "known_errors": "Against measurements, the main method's activation energies with equilibrium vacancies, taken at a pure element's chemical potential or midway between the two and not at these records' narrower limits, were 51% off on average (2.25 eV, and at worst 101% too high, for Mo in MoSi₂) for 10 cases in TiC, ZrC, NbC, NiAl, MoSi₂, TiSi₂, CoSi₂ and TiN, and 9 were too high. That misses our mark for the values. The other functionals erred alike. The cell's size and the search's limits explain a part. The rest, which wasn't tested, is probably that real samples are off stoichiometry, and diffuse by clusters of defects or along boundaries. So diffusion in a real film may be many decades faster. The barrier wasn't checked apart from the other terms. In tests, a final mesh 1.6 times as dense moved 9 barriers by 0.01 eV on average (0.4% of their size, and 0.03 eV at most), and 21 vacancies' formation energies by 0.03 eV on average (1.4% of their size, and 0.13 eV at most). Cells of twice the size moved 14 barriers by 0.09 eV on average (3.0% of their size, and 0.39 eV at most), and 12 vacancies' formation energies by 0.07 eV on average (2.3% of their size, and 0.29 eV at most). VASP in our DFT code's place moved 7 barriers by 0.01 eV on average (0.3% of their size, and 0.02 eV at most), and 4 vacancies' formation energies by 0.01 eV on average (0.3% of their size, and 0.02 eV at most). The search can miss a lower path or form. Of 53 routes that a test searched again, twice as hard and with other potentials, 4 ended with a saddle or a resting form over 0.1 eV lower, and 2 with one that much higher, by up to 23% of the barrier. Binding energies are less sure in proportion. The denser mesh moved 7 of them by 0.03 eV on average (9% of their size, and 0.06 eV at most), and the larger cells moved 10 by 0.04 eV (10%, and 0.14 eV at most).", "host": {"name": "ZrN", "structure": "rock salt", "space_group": "Fm-3m (225)", "r²SCAN lattice constants, Å": [4.586, 4.586, 4.586], "r²SCAN bulk modulus, GPa": 262, "supercell": "128 sites, at least 12.97 Å from their images", "formation energy, eV per atom": {"r²SCAN": -1.94, "PBEsol": -1.94, "RPBE": -1.54, "optB86b-vdW": -1.95}, "r²SCAN mean Bader charges, e": {"Zr": 1.98, "N": -1.98}, "r²SCAN chemical potentials, in eV from the pure elements'": {"Zr-rich (where N vacancies cost nothing)": {"Zr": -0.4, "N": -3.48}, "N-rich (where Zr vacancies cost nothing)": {"Zr": -2.62, "N": -1.26}}}, "values": {"migration barrier, eV": {"r²SCAN": 3.39, "PBEsol": 3.46, "RPBE": 3.19, "optB86b-vdW": 3.42}, "vacancy's formation energy, eV": {"against pure N": {"r²SCAN": 3.48, "PBEsol": 3.4, "RPBE": 2.63, "optB86b-vdW": 3.5}, "Zr-rich (where N vacancies cost nothing)": {"r²SCAN": 0.0, "PBEsol": 0.0, "RPBE": 0.0, "optB86b-vdW": 0.0}, "N-rich (where Zr vacancies cost nothing)": {"r²SCAN": 2.22, "PBEsol": 2.97, "RPBE": 1.97, "optB86b-vdW": 2.82}}, "activation energy with equilibrium vacancies, eV": {"Zr-rich (where N vacancies cost nothing)": {"r²SCAN": 3.39, "PBEsol": 3.46, "RPBE": 3.19, "optB86b-vdW": 3.42}, "N-rich (where Zr vacancies cost nothing)": {"r²SCAN": 5.46, "PBEsol": 6.29, "RPBE": 5.03, "optB86b-vdW": 6.08}}, "binding energy of the lowest pair, eV": {"r²SCAN": 0.15, "PBEsol": 0.14, "RPBE": 0.13, "optB86b-vdW": 0.15}, "activation energy at a fixed concentration of vacancies, eV": {"r²SCAN": 3.25, "PBEsol": 3.32, "RPBE": 3.06, "optB86b-vdW": 3.27}, "r²SCAN binding energy of a pair 5.62 Å apart, partly with the quicker settings, eV": 0.01, "the path's highest hop that moves the guest": {"in which": "the guest moves 3.11 Å", "its top over the lowest pair, eV": {"r²SCAN": 3.39, "PBEsol": 3.4, "RPBE": 3.19, "optB86b-vdW": 3.37}}, "directions": "That barrier is for travel in all three dimensions.", "agreement": "r²SCAN, PBEsol, RPBE and optB86b-vdW put the migration barrier from 3.19 to 3.46 eV, a spread of 8% of r²SCAN's value."}, "rates": {"about": "Each is log₁₀ of a rate in s⁻¹, as ν exp(−E/kT) with that functional's energy. ν is 4.9 THz, the frequency in a sine-shaped well of the limiting hop's r²SCAN height, length and mass. That leaves out the entropy and the number of equivalent hops, which can add two or more decades, and an error of 0.1 eV is 0.75 decades at 400 °C.", "one pair's passages over the highest saddle": {"100 °C": {"r²SCAN": -33.1, "PBEsol": -34.0, "RPBE": -30.4, "optB86b-vdW": -33.4}, "400 °C": {"r²SCAN": -12.7, "PBEsol": -13.2, "RPBE": -11.2, "optB86b-vdW": -12.9}, "800 °C": {"r²SCAN": -3.2, "PBEsol": -3.6, "RPBE": -2.3, "optB86b-vdW": -3.4}}}, "the lowest form, in r²SCAN": {"form": "The guest is on a site of N, 0.02 Å from its centre. Empty site: N (4.6 Å from the guest).", "guest's nearest atoms' distances, Å": {"Zr": [2.45, 2.46, 2.46, 2.47, 2.47, 2.47]}, "guest's Bader charge, e": -1.68, "guest's Bader volume, Å³": 19.4, "guest's moment, μB": 0.0, "relaxation volume, Å³": 15.2, "atoms around the guest (x y z from it, Å)": "Zr 2.45 0.00 0.00; Zr -0.01 2.46 0.00; Zr -0.01 0.00 2.46; Zr -0.01 0.00 -2.47; Zr -0.01 -2.47 0.00; Zr -2.47 0.00 0.01; N 2.30 0.00 -2.33; N 2.30 -2.33 0.00; N 2.30 2.33 0.00; N 2.30 0.00 2.33; N -0.02 -2.32 -2.32; N -0.02 2.32 -2.32; N -0.02 -2.32 2.32; N -0.02 2.33 2.33; N -2.34 0.00 -2.33; N -2.34 -2.33 0.00; N -2.34 2.33 0.00; N -2.34 0.00 2.33"}, "the highest saddle, in r²SCAN": {"on a hop in which": "the guest moves 3.11 Å", "guest's nearest atoms' distances, Å": {"Zr": [2.28, 2.28, 2.73, 2.73, 2.74, 2.74], "N": [2.95, 2.95, 2.96, 2.96]}, "guest's Bader charge, e": -1.54, "guest's Bader volume, Å³": 20.9, "guest's moment, μB": 0.0, "relaxation volume, Å³": 18.9, "atoms around the guest (x y z from it, Å)": "Zr -1.61 1.61 0.00; Zr 1.61 -1.61 0.00; Zr 1.11 1.11 -2.24; Zr -1.11 -1.11 2.24; Zr -1.11 -1.11 -2.24; Zr 1.11 1.11 2.24; N -1.25 1.25 -2.36; N 1.25 -1.25 -2.36; N -1.25 1.25 2.37; N 1.25 -1.25 2.37"}, "path": {"about": "Energies here are r²SCAN's with the quicker settings, over form A, which is the lowest with the final ones. These hops can be repeated without end, and each round advances the guest by 1.62 Å along [1 1 0] on average.", "forms": {"A": {"energy, eV": 0.0, "form": "The guest is on a site of N, 0.02 Å from its centre. Empty site: N (4.6 Å from the guest)."}, "B": {"energy, eV": 0.04, "form": "The guest is on a site of N, 0.07 Å from its centre. Empty site: N (3.2 Å from the guest)."}, "C": {"energy, eV": 3.15, "form": "The guest is on a site of N, 0.14 Å from its centre. Empty or shared sites: N (3.1 Å from the guest), N (3.1 Å from the guest). An atom of N (3.4 Å from the guest) lies off the sites, 1.97 Å from an atom of Zr."}}, "hops": [{"from": "B", "to": "C", "in which": "an atom of N moves 1.87 Å", "top, eV": 3.38}, {"from": "C", "to": "B", "in which": "an atom of N moves 1.87 Å", "top, eV": 3.38}, {"from": "B", "to": "B", "in which": "the guest moves 3.11 Å", "top, eV": 3.48}]}, "run_times": ["r²SCAN relaxation of the perfect supercell, in our DFT code (128 atoms): 57 s on 16 vCPUs (AMD EPYC).", "r²SCAN single points at the full cutoff, on the fine mesh with a search for lower electronic states, and on the coarse mesh, in our DFT code, 7 runs (127 to 128 atoms): 750 to 3,049 s each on 16 vCPUs (AMD EPYC, Intel Xeon).", "single points in PBEsol, RPBE, optB86b-vdW, in our DFT code, 4 runs (127 to 128 atoms): 121 to 784 s each on 8 vCPUs (AMD EPYC).", "relaxations of a reference crystal or molecule in each functional, in our DFT code, 8 runs (2 to 8 atoms): 6 to 21 s each on 8 vCPUs (AMD EPYC).", "a search for forms and paths with the learned potential PET-OMat-S 1.0, which only proposes structures (127 atoms): 816 s on 8 vCPUs (AMD EPYC).", "a stretch of the search for the lowest path, which is many r²SCAN relaxations and elastic bands, in our DFT code (127 atoms): 786 s on 16 vCPUs (AMD EPYC).", "a search for single sites' forms with the learned potential PET-OMat-S 1.0, which only proposes structures, 2 runs (127 to 128 atoms): 107 to 353 s each on 4 vCPUs (AMD EPYC).", "r²SCAN relaxations of one site, in our DFT code, 2 runs (127 to 128 atoms): 57 to 224 s each on 8 vCPUs (AMD EPYC, Intel Xeon)."]}